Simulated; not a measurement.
{"formula": "LaYbO3", "space_group": "Pnma", "property": "effective masses", "method": {"name": "r²SCAN without spin–orbit coupling or phonons, as the bare bands' conductivity masses, averaged over each edge's carriers at 300 K", "program": "The DFT code and BoltzTraP2 26.3.1"}, "notes": ["A carrier's mass is the harmonic mean over directions.", "The distance to the next band is the least at one k-point, among the states within 0.1 eV of the edge.", "A density-of-states mass is that of one band with both spins which would hold as many carriers.", "Spin–orbit coupling on its heavy atoms can change the masses markedly.", "The moments are held in their order, which a real crystal may have lost at 300 K. Another order, even of nearly the same energy, can halve or double a heavy mass.", "Coordinates of k are in the reciprocal axes of the conventional cell.", "The remaining notes are on the crystal's structure and ground state.", "r²SCAN binds trivalent Yb too weakly, by about 0.6 eV for each Yb atom beyond its usual error, and divalent YbCl₂ by 0.4, in our tests against measurement. It also puts Yb's filled 4f levels too high, which narrows the gap of a compound of divalent Yb or closes it.", "Beside the open 4f shell of trivalent Ce, Eu or Yb, the gap in r²SCAN usually opens at the 4f levels, and was 4 to 8 times too narrow in our tests on five oxides.", "With spin–orbit coupling a gap in r²SCAN is usually too narrow, so it needn't be nearer the real one than the gap without.", "r²SCAN can choose the wrong magnetic order, or give one to a crystal that really has none."], "caution": "Some of these results are doubtful; see the notes after them.", "values": {"electron_mass_mₑ": 25, "electron_masses_by_direction_mₑ": {"along c": 22, "along a": 24, "along b": 30}, "electron_density_of_states_mass_mₑ": 19, "effective_density_of_conduction_states_at_300_K_per_cm3": 2.1e+21, "conduction_bottom_at": "near k = (0, 0, 0.25)", "distance_to_the_next_conduction_band_of_its_spin_eV": 0.0, "distance_to_the_conduction_bottom_of_the_other_spin_eV": 3.3, "hole_mass_mₑ": 2.3, "hole_masses_by_direction_mₑ": {"along b": 1.5, "along a": 2.7, "along c": 3.9}, "hole_density_of_states_mass_mₑ": 1.4, "effective_density_of_valence_states_at_300_K_per_cm3": 4e+19, "valence_top_at": "Γ", "distance_to_the_next_valence_band_of_its_spin_eV": 0.09, "distance_to_the_valence_top_of_the_other_spin_eV": 0.55}, "structure": {"cell": {"a": 6.016, "b": 8.407, "c": 5.834}, "sites": [["La", "4c", 0.0491, 0.25, 0.4845], ["Yb", "4a", 0, 0, 0], ["O", "4c", 0.4452, 0.25, 0.6224], ["O", "8d", 0.1975, 0.5658, 0.6967]], "relaxed_in": "r²SCAN", "starting_structure": "a calculated one from the Materials Project"}, "ground_state": {"method": "r²SCAN", "program": "dft", "energy_above_hull_meV_per_atom": 0, "magnetic_order": "ferromagnetic", "kind_of_order_is_decided_in_this_method": false}, "notes_on_the_results": {"notes": ["The conduction band comes within 0.02 eV of its bottom at Γ too.", "The gap of these bands, 0.71 eV, is well under HSE06's, 4.99, so their edges may be other states than the real ones, or have other shapes.", "The remaining notes are on the crystal's structure and ground state.", "The magnetic order is undecided, since the lowest states are too close to rank with confidence.", "The gap depends on the order: in r²SCAN and on the same k-points, another state, with opposed spins and no net moment, has a gap that is 0.10 eV wider."], "on_the_method": {"known_error": "We have no test on magnets or on bands as narrow as its electrons', whose masses depend strongly on the functional, and whose real carriers often hop as small polarons."}}, "run_times": {"this_property": ["r²SCAN single point with band energies, 6 runs (20 atoms, 144 k-points, spin-polarised): from 19 s (bands at 1 k-point) to 96 s (bands at 320 k-points) on 16 vCPUs (AMD EPYC), summing to 5.5 min.", "BoltzTraP2, band interpolation and Boltzmann transport (20 atoms, 12 bands, 355 irreducible k-points): 5 s on 4 vCPUs (AMD EPYC).", "Together these used 88 vCPU-minutes."]}}